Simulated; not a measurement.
{"formula": "Rb3Sb2Br9", "space_group": "P-3m1", "property": "the gap and the moments in a hybrid functional", "method": {"name": "a hybrid functional, starting from the crystal as relaxed in r²SCAN+rVV10", "program": "dft", "settings": {"hybrid": "r2SCAN0"}, "run_in": "r²SCAN0", "as_run": ["The DFT code calculated the crystal as relaxed in r²SCAN+rVV10, with no atom moved, in r²SCAN0, which has 25% exact exchange at every range, with the rest of exchange and correlation from r²SCAN."], "in_general": "Bands and any moments are made self-consistent in the hybrid from the ground state's magnetic order, with atoms held and without spin–orbit coupling. The less a crystal screens, the more exact exchange it needs. In our tests against 125 nonmagnetic solids' measured gaps, HSE06 was mostly nearer where PBE0 gave under 5 eV, which averaged 0.5 too wide. PBE0 was nearer above. Beyond 6.5 eV both fell short. The DFT code gives the levels and the moments, and our own scripts find the band edges among them."}, "notes": ["The DFT code calculated the crystal as relaxed in r²SCAN+rVV10, with no atom moved, in r²SCAN0, which has 25% exact exchange at every range, with the rest of exchange and correlation from r²SCAN."], "structure": {"cell": {"a": 7.736, "c": 9.597}, "sites": [["Rb", "1a", 0, 0, 0], ["Rb", "2d", "1/3", "2/3", 0.3329], ["Sb", "2d", "1/3", "2/3", 0.8072], ["Br", "3e", 0.5, 0, 0], ["Br", "6i", 0.1658, 0.8342, 0.6582]], "relaxed_in": "r²SCAN+rVV10", "starting_structure": "a calculated one from the Materials Project"}, "values": {"band_gap_by_r²SCAN0_in_eV": 3.09}, "notes_on_the_results": {"notes": ["Band gap (r²SCAN0): 3.09 eV, direct, at Γ. r²SCAN+rVV10's own gap is 1.97 eV, and direct."]}, "run_times": {"this_calculation": ["r²SCAN0 single point with band energies (14 atoms, 18 k-points, bands at 2 k-points): 22 s on 16 vCPUs (Intel Xeon)."]}}